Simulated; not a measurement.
{"formula": "Zr3N4", "space_group": "I-43d", "property": "Seebeck coefficient against doping and temperature", "of": {"carriers": "electrons"}, "method": {"name": "Boltzmann equation at a constant relaxation time, on HSE06's bands with spin–orbit coupling, as our own script fitted them to its levels and r²SCAN's", "program": "The DFT code and BoltzTraP2 26.3.1", "known_error": "In our tests on 16 doped crystals with gaps under 1 eV in r²SCAN, it missed 66 measured coefficients by 20 μV/K in the median, and nine in ten by under 70."}, "notes": ["BoltzTraP2 interpolated the bands from 42 k-points that symmetry leaves distinct, and misses further points near the edges by about 1 meV.", "Each mass is that of one parabolic band with as many electrons and the same conductivity or Seebeck coefficient.", "While one sign of carrier conducts, the coefficient depends on how the relaxation time changes with energy, and not on its length. The second set of values has scattering in proportion to the density of states, which in doped crystals missed measurements by more, nearly always falling short, and sometimes had the wrong sign.", "The highest power factor is sought among the dopings of 10¹⁷ to 10²¹ per cm³ that give the coefficient the carriers' own sign, and leave the Fermi level within 0.5 eV of the gap.", "Doping only moves the Fermi level in the static crystal's bands, which is crude at 10²¹ per cm³. Phonon drag and polarons are left out, and whether the crystal can be so doped or so heated isn't calculated.", "The remaining notes are on the crystal's structure and ground state.", "The measured crystal that matches it was made under high pressure, and may be only metastable at normal pressure.", "A real form can lie above another if it is made at high pressure or temperature. DFT can also misrank two forms, as r²SCAN puts rutile above anatase, and hcp Co above bcc."], "caution": "The crystal's structure or ground state is in some doubt; see the notes after the results.", "values": {"net_doping_per_cm3": [1e+18, 1e+19, 1e+20, 1e+21], "seebeck_coefficient_microvolt_per_K": {"300 K": [-434, -241, -85, -22], "600 K": [-526, -329, -149, -43], "900 K": [-580, -383, -196, -65]}, "seebeck_coefficient_with_scattering_by_density_of_states_microvolt_per_K": {"300 K": [-383, -195, -55, -7], "600 K": [-474, -278, -106, -14], "900 K": [-526, -329, -145, -22]}, "conductivity_over_relaxation_time_1e18_per_ohm_m_s": {"300 K": [0.069, 0.68, 6.5, 50], "600 K": [0.066, 0.65, 6.3, 49], "900 K": [0.062, 0.62, 6.0, 48]}, "undoped_seebeck_coefficient_microvolt_per_K": {"900 K": -288}, "undoped_seebeck_coefficient_with_scattering_by_density_of_states_microvolt_per_K": {"900 K": -688}, "undoped_conductivity_over_relaxation_time_1e18_per_ohm_m_s": {"900 K": 0.00061}, "undoped_carriers_of_each_sign_per_cm3": {"900 K": 6500000000000000.0}, "fermi_level_above_the_conduction_band_bottom_eV": {"300 K": [-0.06, 0.0, 0.11, 0.48], "600 K": [-0.19, -0.06, 0.1, 0.48], "900 K": [-0.33, -0.15, 0.06, 0.47]}, "conductivity_mass_in_electron_masses": {"300 K": [0.41, 0.41, 0.43, 0.56], "600 K": [0.43, 0.43, 0.45, 0.57], "900 K": [0.45, 0.45, 0.47, 0.58]}, "seebeck_mass_in_electron_masses": {"300 K": [0.63, 0.63, 0.64, 0.72], "600 K": [0.64, 0.64, 0.65, 0.72], "900 K": [0.65, 0.66, 0.66, 0.74]}, "highest_power_factor_over_relaxation_time_1e10_W_per_m_K2_s": {"300 K": 5.1, "600 K": 14, "900 K": 25}, "doping_at_that_power_factor_per_cm3": {"300 K": 4e+19, "600 K": 1e+20, "900 K": 2e+20}, "seebeck_coefficient_at_that_power_factor_microvolt_per_K": {"300 K": -136, "600 K": -134, "900 K": -137}, "gap_of_these_bands_eV": 1.53}, "structure": {"cell": {"a": 6.776}, "sites": [["Zr", "12a", 0.375, 0, 0.25], ["N", "16c", 0.0647, 0.0647, 0.0647]], "relaxed_in": "r²SCAN", "starting_structure": "a measured one from the Crystallography Open Database"}, "ground_state": {"method": "r²SCAN", "program": "dft", "energy_above_hull_meV_per_atom": 61, "magnetic_order": "none"}, "notes_on_the_results": {"notes": ["The bands are r²SCAN's, corrected by a fit to HSE06's own levels at 34 k-points. Near the edges the fit misses a point that is left out of it by about 1 meV, on average.", "The bands have a gap of 1.53 eV, against a gap of 0.98 eV in r²SCAN with spin–orbit coupling.", "Within 0.3 eV of their bottom, the conduction bands have minima at Γ (one valley, shared by 2 bands).", "The undoped values hang on the gap, and the coefficient above all on the assumption that electrons and holes have the same relaxation time. At 900 K they hold only for a perfect crystal, since a real one's defects can outnumber so few carriers. At 300 and 600 K the gap is too wide for the sums to give them.", "The remaining notes are on the crystal's structure and ground state.", "The crystal lies 61 meV per atom above another structure of this formula, one from the Materials Project in space group Pnma.", "At its size, the gap in r²SCAN is typically 20 to 40% too narrow, by our tests, and can be under half the real one."]}, "run_times": {"this_property": ["r²SCAN+SOC single point with band energies, 3 runs (14 atoms, 4×4×4 k-mesh): from 11 s (bands at 11 k-points) to 16 s (bands at 31 k-points) on 16 vCPUs (AMD EPYC), summing to 42 s.", "r²SCAN+SOC single point with band energies (14 atoms, 4×4×4 k-mesh, bands at 4 k-points): 24 s on 4 vCPUs (AMD EPYC).", "Gaussian-process model of a hybrid's correction to the bands, 3 runs: 1 to 2 s each on 4 vCPUs (AMD EPYC), summing to 5 s.", "HSE06+SOC single point with band energies, 2 runs (14 atoms, 3×3×3 k-mesh, light settings): 2.3 min (bands at 12 k-points) and 2.9 min (bands at 18 k-points) on 16 vCPUs (AMD EPYC).", "BoltzTraP2, band interpolation and Boltzmann transport (14 atoms, 18 bands, 42 irreducible k-points): 9 s on 4 vCPUs (AMD EPYC).", "BoltzTraP2, band interpolation and search for valleys (14 atoms, 18 bands, 42 irreducible k-points): 4 s on 4 vCPUs (AMD EPYC).", "Together these used 98 vCPU-minutes."]}}